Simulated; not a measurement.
{"formula": "LaCuOS", "space_group": "P4/nmm", "property": "a calculation that gave no result", "of": "the paramagnet's gap, local moments and mass enhancement, from its d electrons' repulsion", "method": {"name": "DFT+DMFT, starting from the crystal as relaxed in r²SCAN", "program": "Quantum ESPRESSO 7.5", "settings": {"double_counting": "fixed", "bands": "pbesol", "kelvin": 600, "anion_u": true}, "in_general": "Dynamical mean-field theory solves open d shells' density–density repulsion by quantum Monte Carlo, without magnetic order, spin–orbit coupling or correlations between atoms. It starts from DFT, with a fixed U lowering anions' p levels. U is from linear response (±0.5 eV), and J 70% of the atom's. Gaps are mostly within 1 eV of measurement (Fe₂O₃'s is nearly doubled), γ within about threefold. Some Mott insulators stay metallic. This calculation starts from PBEsol's bands. In our tests its gaps on r²SCAN's and PBEsol's bands differed by up to about 0.8 eV, either way. On r²SCAN's its γ was lower in 9 of 10 metals, typically by 15%, and so further below measurement in 8. On r²SCAN's bands over a third of the high-spin oxides of Mn, Fe and Co didn't settle, and so got no values. On PBEsol's, the fluoride MnF₂'s gap is 2 to 4 eV too narrow. Quantum ESPRESSO gives the bands and U. TRIQS gives the orbitals and lattice sums, and w2dynamics the Monte Carlo, which TRIQS repeats. Our own scripts run the loop, fit the self-energy, and derive gaps, masses and γ."}, "notes": ["Its times may leave out other runs that it had begun."], "structure": {"origin_choice": 2, "cell": {"a": 3.98, "c": 8.536}, "sites": [["La", "2c", 0.25, 0.25, 0.3515], ["Cu", "2a", 0.75, 0.25, 0], ["O", "2b", 0.75, 0.25, 0.5], ["S", "2c", 0.25, 0.25, 0.8419]], "relaxed_in": "r²SCAN", "starting_structure": "a measured one from the Crystallography Open Database"}, "notes_on_the_results": {"notes": ["In PBEsol without spin, the d shell of Cu has under 0.25 states in the nearest 1.5 eV of the filled bands or of the empty ones. That is this method's cut-off, so it finds no open shell to correlate."]}, "run_times": {"this_calculation": ["Quantum ESPRESSO, PBEsol ground state with its orbital projections (8 atoms): 14 s on 16 vCPUs (Intel Xeon)."]}}